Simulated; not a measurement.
{"material": "amorphous SiO₂/largely crystalline HfO₂ with an oxide layer of 75% Sn and 25% Ga", "family": "dipole layers between amorphous silica and largely crystalline hafnia", "design": {"dopant": "Sn", "codopant": "Ga", "share": 25}, "added_cations_1e14_per_cm2": {"Ga": 1.81, "Sn": 5.44}, "method": "Learned potentials made this structure. NEP89 quenched the two films, and PET-MAD relaxed them, and then, with every mass set to 25 u, melted the middle of the stack at 5000 K, held it at 3200 K for 4.5 ps, cooled it to 1400 K in 9 ps and then to 100 K, and relaxed it. r²SCAN at 500 eV (PAW, Γ point, dipole correction) then relaxed it for up to 12 steps, towards 0.12 eV/Å. Atoms tagged 0 stayed where the potentials put them, and those tagged 2 moved as one body. The undoped stacks' and crystalline oxides' values were calculated beforehand in the DFT code, with the same PAW files. A threshold shift is the vacuum step of a blank, which is the same stack with a layer of HfO₂, less this stack's.", "check_against_measurements": "This method missed its check: for six elements, differences between mean shifts were 0.32 V off, where 0.25 was allowed and predicting no change gives 0.44. That supports a large change's direction, and not its size. The other quantities are unchecked. No measured shift was compared for Ga. No measured shift was compared for Sn.", "limits": "There is no silicon channel, gate metal or fixed charge, and the layer was put at the interface by hand. The potentials have no explicit long-range electrostatics. PET-MAD's energies favour large dipoles more than r²SCAN's do, so it probably exaggerates differences between layers. The slab's free faces can set its gap. The melt's height is fixed by an assumed volume for each oxide, which the added thickness mostly repeats.", "note": "This is one small glass. Its step scatters from glass to glass by 0.6 to 1.2 V, depending on the layer, so only the mean of many is a prediction. A state's shares are as the DFT code divides it among the atoms, and another division would give other shares.", "zero_of_the_shifts": "The blank only adds HfO₂ to HfO₂, which should shift nothing, yet its vacuum step lies 0.26 ± 0.05 V from that of the stack with no layer, for an unknown cause. So the zero of these shifts is unsure by about that much, and those from the blank were mostly more negative than the measured ones.", "threshold_shift_of_all_cells_V": {"mean": 0.114, "standard_error": 0.069, "cells": 120, "mean_from_the_stack_with_no_layer": 0.375}, "r2SCAN": {"vacuum_step_hafnia_less_silica_eV": -0.705, "slab_gap_eV": 2.875, "highest_filled_state_shares": {"Si": 0.0, "O": 0.96, "Hf": 0.04, "Sn": 0.0, "Ga": 0.0}, "lowest_empty_state_shares": {"Si": 0.05, "O": 0.56, "Hf": 0.06, "Sn": 0.32, "Ga": 0.01}, "threshold_shift_V": -0.896, "largest_force_left_eV_per_angstrom": 0.057, "dopants": {"Ga": {"effective_coordination_number": 4.39, "oxygen_bond_angstrom": 1.9, "share_of_its_oxygens_on_Si": 0.33, "share_of_its_oxygens_on_Hf": 0.78}, "Sn": {"effective_coordination_number": 4.82, "oxygen_bond_angstrom": 2.019, "share_of_its_oxygens_on_Si": 0.31, "share_of_its_oxygens_on_Hf": 0.65}}, "Si_O_Si_bridges": 43, "oxygens_on_one_Si": 10, "O_O_bonds": 0}, "structure_from_the_learned_potentials": {"cell_angstrom": [10.5, 10.5, 29.0], "elements": "Si Si Si Si O Si O O O O O O O O Si O Si O O O O Si Si O Si O Si Si O Si O Si O O Si O O Si Si O Si O O O Si O Si O O O O O O O O Si O O O Si O O O O O O Si O O O Si O O O O Hf Hf Hf O O Hf O Hf O Hf O O Hf O O Hf Hf O O Hf Hf O O Hf Hf O O O O Hf O O Hf O Hf O O Hf O O O O O O O Hf O O O O Hf Hf O O O O O Hf Hf O O O O O O O O Hf Hf O Sn O O O Ga O Ga O O O Sn O O O Sn Sn Sn O O O O Sn", "tags": "10110101010010101001100110010000001010010001110011011111001011010101111012222222211112211112212111111122111221212121221211121121221112221212222211111111111111111111111", "positions_angstrom": [[4.151, 1.312, 11.008], [0.029, 0.477, 6.227], [9.852, 3.662, 13.853], [1.312, 1.176, 9.864], [0.359, 4.674, 5.588], [9.312, 2.697, 11.076], [9.82, 3.483, 7.61], [9.28, 3.745, 12.316], [0.684, 6.24, 7.797], [8.616, 1.378, 11.653], [0.181, 1.954, 5.575], [3.672, 9.9, 7.879], [10.236, 7.63, 10.011], [10.15, 7.222, 5.599], [4.445, 3.936, 9.489], [7.643, 7.976, 5.677], [10.349, 6.182, 9.219], [6.54, 6.491, 7.475], [8.519, 3.264, 5.307], [4.793, 0.037, 10.219], [7.816, 2.83, 20.023], [5.299, 6.483, 8.487], [2.772, 0.63, 7.278], [0.448, 2.484, 13.823], [8.536, 10.306, 11.378], [7.267, 3.893, 7.529], [9.726, 9.904, 8.748], [2.175, 5.025, 11.084], [4.418, 3.445, 7.978], [9.18, 8.419, 6.103], [9.658, 9.838, 5.428], [4.358, 3.107, 6.408], [4.987, 6.878, 5.396], [2.139, 1.494, 8.506], [7.589, 9.857, 14.031], [1.559, 10.446, 6.435], [2.298, 0.522, 14.166], [0.732, 6.16, 6.167], [6.57, 6.749, 5.886], [5.197, 8.016, 9.103], [3.713, 6.039, 6.059], [9.44, 8.628, 7.722], [3.912, 6.239, 7.663], [4.834, 2.673, 10.448], [4.181, 9.271, 9.33], [3.034, 6.357, 11.501], [8.556, 4.02, 8.484], [9.779, 0.637, 7.672], [4.31, 1.395, 12.661], [7.382, 9.812, 12.396], [2.232, 6.563, 5.666], [0.258, 2.273, 10.424], [5.402, 5.269, 9.577], [9.863, 9.546, 11.881], [8.391, 3.238, 9.868], [10.337, 8.027, 11.612], [7.074, 5.351, 5.236], [8.817, 5.601, 8.807], [9.358, 7.006, 12.375], [9.993, 3.36, 5.998], [0.701, 5.34, 10.385], [2.508, 1.189, 10.981], [3.708, 4.437, 5.711], [0.598, 10.223, 9.6], [3.584, 1.677, 6.319], [2.242, 4.019, 12.36], [7.146, 3.866, 5.904], [2.94, 4.323, 9.857], [2.999, 8.689, 10.28], [8.455, 10.019, 9.772], [2.856, 7.96, 11.737], [5.812, 2.971, 5.674], [5.602, 7.866, 15.758], [0.653, 6.551, 23.711], [7.657, 6.551, 23.704], [4.156, 10.432, 22.233], [5.906, 2.597, 23.334], [7.656, 10.434, 22.235], [5.906, 4.067, 21.941], [9.408, 6.596, 21.748], [9.405, 2.596, 23.34], [4.16, 5.428, 20.231], [2.142, 0.697, 16.296], [9.566, 7.652, 15.908], [0.525, 3.736, 17.565], [5.907, 6.595, 21.748], [9.406, 4.068, 21.95], [2.422, 5.819, 19.316], [4.011, 2.729, 20.272], [2.172, 7.751, 15.772], [5.82, 9.707, 18.97], [7.656, 5.182, 22.231], [7.652, 3.744, 23.761], [0.586, 5.249, 20.082], [0.656, 5.184, 22.236], [4.203, 3.914, 16.812], [2.49, 3.781, 18.338], [6.919, 5.962, 17.464], [7.51, 4.21, 16.6], [2.22, 2.089, 19.803], [2.952, 2.757, 15.572], [0.286, 2.67, 19.247], [2.402, 1.348, 21.751], [2.405, 9.32, 21.95], [9.007, 1.477, 19.507], [0.988, 0.213, 20.065], [4.185, 5.334, 15.589], [0.654, 10.434, 22.237], [5.908, 1.344, 21.751], [5.875, 5.986, 19.276], [2.402, 6.598, 21.753], [2.747, 1.06, 18.182], [4.156, 5.183, 22.232], [1.163, 5.697, 17.482], [4.158, 6.549, 23.707], [3.873, 8.655, 12.819], [9.405, 9.319, 21.945], [4.157, 3.742, 23.759], [4.081, 8.873, 17.981], [5.907, 9.316, 21.944], [5.852, 2.416, 19.781], [7.538, 0.079, 20.002], [5.779, 3.989, 18.4], [0.655, 1.302, 23.712], [4.14, 10.228, 20.143], [7.334, 7.822, 16.651], [2.406, 2.596, 23.337], [6.508, 7.859, 18.873], [7.654, 8.993, 23.761], [0.653, 8.994, 23.762], [0.518, 1.973, 16.438], [7.639, 5.452, 20.128], [2.48, 9.582, 19.081], [2.404, 7.847, 23.338], [4.156, 8.991, 23.761], [0.656, 3.744, 23.764], [9.205, 4.579, 17.817], [7.656, 1.302, 23.71], [8.529, 1.789, 17.522], [4.155, 1.3, 23.706], [2.406, 4.069, 21.948], [9.405, 1.347, 21.754], [5.906, 7.845, 23.334], [9.405, 7.846, 23.334], [1.326, 8.065, 12.224], [4.225, 10.254, 13.919], [7.708, 8.315, 14.512], [1.797, 7.697, 19.01], [7.683, 5.619, 15.194], [5.886, 0.857, 16.401], [6.185, 0.097, 14.501], [9.266, 1.499, 15.865], [4.053, 6.035, 17.986], [8.786, 0.219, 14.702], [5.576, 1.176, 18.267], [9.081, 6.658, 14.263], [10.374, 5.109, 14.327], [9.494, 7.648, 18.404], [1.218, 9.694, 17.288], [0.655, 7.675, 17.114], [9.365, 6.028, 19.453], [3.923, 7.242, 16.415], [8.804, 3.166, 15.081], [6.859, 9.813, 17.122], [5.937, 2.819, 16.099], [4.142, 0.214, 15.894], [2.404, 2.502, 13.605]]}, "structure_after_r2SCAN": {"cell_angstrom": [10.5, 10.5, 29.0], "elements": "Si Si Si Si O Si O O O O O O O O Si O Si O O O O Si Si O Si O Si Si O Si O Si O O Si O O Si Si O Si O O O Si O Si O O O O O O O O Si O O O Si O O O O O O Si O O O Si O O O O Hf Hf Hf O O Hf O Hf O Hf O O Hf O O Hf Hf O O Hf Hf O O Hf Hf O O O O Hf O O Hf O Hf O O Hf O O O O O O O Hf O O O O Hf Hf O O O O O Hf Hf O O O O O O O O Hf Hf O Sn O O O Ga O Ga O O O Sn O O O Sn Sn Sn O O O O Sn", "tags": "10110101010010101001100110010000001010010001110011011111001011010101111012222222211112211112212111111122111221212121221211121121221112221212222211111111111111111111111", "positions_angstrom": [[4.09, 1.293, 10.995], [0.029, 0.477, 6.227], [9.59, 3.324, 13.702], [1.249, 1.179, 9.828], [0.359, 4.674, 5.588], [9.148, 2.559, 10.993], [9.82, 3.483, 7.61], [9.026, 3.63, 12.196], [0.684, 6.24, 7.797], [8.462, 1.237, 11.584], [0.181, 1.954, 5.575], [3.672, 9.9, 7.879], [10.257, 7.597, 9.956], [10.15, 7.222, 5.599], [4.409, 3.92, 9.489], [7.643, 7.976, 5.677], [10.342, 6.15, 9.196], [6.54, 6.491, 7.475], [8.519, 3.264, 5.307], [4.66, -0.02, 10.236], [7.292, 2.065, 19.675], [5.299, 6.483, 8.487], [2.772, 0.63, 7.278], [0.177, 2.162, 13.489], [8.389, 10.165, 11.291], [7.267, 3.893, 7.529], [9.726, 9.904, 8.748], [2.054, 4.864, 11.031], [4.418, 3.445, 7.978], [9.18, 8.419, 6.103], [9.658, 9.838, 5.428], [4.358, 3.107, 6.408], [4.987, 6.878, 5.396], [2.139, 1.494, 8.506], [7.274, 9.41, 13.741], [1.559, 10.446, 6.435], [2.036, 0.145, 13.79], [0.732, 6.16, 6.167], [6.57, 6.749, 5.886], [5.206, 8.014, 9.101], [3.713, 6.039, 6.059], [9.44, 8.628, 7.722], [3.912, 6.239, 7.663], [4.794, 2.641, 10.445], [4.125, 9.214, 9.31], [2.892, 6.204, 11.423], [8.556, 4.02, 8.484], [9.779, 0.637, 7.672], [4.193, 1.284, 12.64], [7.137, 9.573, 12.107], [2.232, 6.563, 5.666], [0.125, 2.21, 10.362], [5.352, 5.264, 9.587], [9.689, 9.398, 11.842], [8.274, 3.142, 9.78], [10.272, 7.926, 11.567], [7.074, 5.351, 5.236], [8.817, 5.601, 8.807], [9.357, 6.784, 12.218], [9.993, 3.36, 5.998], [0.607, 5.214, 10.318], [2.414, 1.242, 10.988], [3.708, 4.437, 5.711], [0.584, 10.202, 9.611], [3.584, 1.677, 6.319], [2.064, 3.848, 12.287], [7.146, 3.866, 5.904], [2.871, 4.21, 9.808], [2.901, 8.543, 10.134], [8.404, 9.979, 9.679], [2.752, 7.802, 11.588], [5.812, 2.971, 5.674], [5.093, 7.329, 15.298], [0.086, 5.766, 23.286], [7.09, 5.765, 23.279], [3.589, 9.647, 21.809], [5.338, 1.811, 22.909], [7.089, 9.649, 21.81], [5.339, 3.282, 21.516], [8.841, 5.81, 21.324], [8.838, 1.811, 22.916], [3.603, 4.76, 19.834], [1.727, 0.178, 15.933], [9.057, 7.24, 15.61], [-0.005, 3.166, 17.271], [5.34, 5.809, 21.323], [8.839, 3.282, 21.525], [1.868, 5.2, 18.96], [3.434, 2.031, 19.982], [1.642, 7.068, 15.376], [5.321, 9.053, 18.614], [7.089, 4.396, 21.806], [7.085, 2.959, 23.336], [0.018, 4.538, 19.649], [0.089, 4.398, 21.812], [3.736, 3.411, 16.507], [1.941, 3.177, 18.044], [6.282, 5.34, 17.003], [7.064, 3.725, 16.132], [1.652, 1.448, 19.446], [2.508, 2.278, 15.314], [-0.293, 1.987, 18.872], [1.835, 0.562, 21.326], [1.838, 8.535, 21.525], [8.48, 0.727, 19.125], [0.409, -0.492, 19.629], [3.785, 4.765, 15.206], [0.087, 9.649, 21.812], [5.34, 0.559, 21.326], [5.307, 5.357, 18.903], [1.835, 5.813, 21.328], [2.257, 0.461, 17.836], [3.589, 4.397, 21.808], [0.635, 5.1, 17.125], [3.59, 5.764, 23.282], [3.856, 8.425, 12.597], [8.838, 8.533, 21.52], [3.59, 2.956, 23.334], [3.559, 8.237, 17.535], [5.34, 8.531, 21.519], [5.294, 1.861, 19.488], [7.066, -0.726, 19.625], [5.172, 3.387, 18.142], [0.088, 0.516, 23.287], [3.6, 9.496, 19.738], [6.784, 7.236, 16.242], [1.838, 1.811, 22.912], [5.984, 7.205, 18.48], [7.087, 8.207, 23.337], [0.086, 8.209, 23.337], [0.096, 1.436, 16.104], [7.072, 4.747, 19.702], [1.96, 8.956, 18.645], [1.837, 7.061, 22.913], [3.589, 8.206, 23.336], [0.089, 2.959, 23.339], [8.646, 3.988, 17.454], [7.089, 0.516, 23.286], [7.973, 1.049, 17.118], [3.588, 0.514, 23.281], [1.839, 3.283, 21.523], [8.838, 0.562, 21.33], [5.339, 7.059, 22.909], [8.838, 7.06, 22.91], [1.263, 8.023, 12.149], [4.008, 10.005, 13.713], [7.256, 7.837, 14.095], [1.254, 7.088, 18.639], [7.28, 5.182, 14.765], [5.607, 0.394, 16.2], [5.951, -0.27, 14.29], [8.873, 0.956, 15.541], [3.483, 5.434, 17.596], [8.557, -0.341, 14.365], [5.127, 0.571, 18.011], [8.723, 6.246, 13.954], [10.045, 4.74, 14.304], [8.984, 7.015, 18.068], [0.782, 9.109, 16.818], [0.163, 7.076, 16.759], [8.801, 5.41, 19.107], [3.431, 6.666, 16.004], [8.487, 2.684, 14.795], [6.377, 9.185, 16.8], [5.535, 2.334, 15.8], [3.805, -0.175, 15.656], [2.132, 2.161, 13.32]]}, "run_times": ["melt and quench of 2 cells with the learned potential PET-MAD, 64 runs (167 atoms): 2,105 to 6,058 s each on 4 vCPUs (AMD EPYC, Intel Xeon).", "r²SCAN relaxation, 128 runs (167 atoms): 113 to 1,350 s each on 16 vCPUs (AMD EPYC, Intel Xeon).", "HSE06 single point, 4 runs (167 atoms): 551 to 1,048 s each on 16 vCPUs (Intel Xeon)."]}